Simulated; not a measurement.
{"formula": "Ta3V3Sn2", "space_group": "R32", "property": "electric field gradients and quadrupole couplings", "method": {"name": "r²SCAN", "program": "dft", "known_error": "In our tests on 74 crystals, none a known magnet or with a U, 83 quadrupole couplings lay typically 10% from the measured ones, but small ones can be far off, and in four salts with nearly degenerate d orbitals Fe's Mössbauer splittings were mostly 1.6 to 3 times too large."}, "notes": ["The gradients are for atoms at rest. Vzz is the tensor's principal value of largest size. A coupling is the size of eQVzz/h, for the isotope's tabulated quadrupole moment Q (Stone, IAEA, INDC(NDS)-0833, 2021).", "Spin–orbit coupling is left out, which can move the gradients at and beside Ta and Sn. In our tests it moved some heavy elements' by next to nothing, and Bi's in Bi₂Se₃ by over half.", "The remaining notes are on the crystal's structure and ground state.", "r²SCAN can give a metal moments that are too large, or that the real one lacks, and can choose the wrong order."], "caution": "Some of these results are doubtful; see the notes after them.", "structure": {"cell": {"a": 7.33, "c": 8.764}, "sites": [["Ta", "9d", 0.244, 0, 0], ["V", "9e", 0.7345, 0, 0.5], ["Sn", "6c", 0, 0, 0.2641]], "relaxed_in": "r²SCAN", "starting_structure": "a calculated one from the Open Quantum Materials Database"}, "values": {"sites": {"Ta": {"Vzz_1e21_V_per_m2": -4.64, "asymmetry": 0.34, "isotope": "181Ta", "quadrupole_coupling_size_MHz": 356, "highest_NQR_line_MHz": 75.3}, "V": {"Vzz_1e21_V_per_m2": -3.03, "asymmetry": 0.29, "isotope": "51V", "quadrupole_coupling_size_MHz": 3.8, "highest_NQR_line_MHz": 0.808}, "Sn": {"Vzz_1e21_V_per_m2": 1.06, "asymmetry": 0.31}}}, "ground_state": {"method": "r²SCAN", "program": "dft", "energy_above_hull_meV_per_atom": 49, "magnetic_order": "antiferromagnetic", "kind_of_order_is_decided_in_this_method": false}, "notes_on_the_results": {"notes": ["By Löwdin's projections, V's d orbitals hold 3.96 electrons, and dxy + dx²−y² − (dxz + dyz)/2 − dz² is −0.17, with z along the axis of Vzz. These counts move charge from anions to cations, so they compare only between sites with like neighbours, and to about 0.03 electron. A positive imbalance makes Vzz more positive, but uneven p orbitals, which aren't counted, often outweigh it.", "At Ta and Sn, a coarser mesh of k-points may change the gradient by up to a quarter, or by 0.04 × 10²¹ V/m² where it is small.", "The gradients are those of the magnetic state, whose order, uneven filling of the orbitals or slight distortion can give a site a gradient or an asymmetry that the structure's symmetry forbids. Where it makes a site's atoms differ, the largest is given. Vzz runs from −3.03 to −2.78 at V and from −4.64 to −3.76 at Ta. An NQR line leaves out the hyperfine field of that order, which would split it.", "The remaining notes are on the crystal's structure and ground state.", "The magnetic order is undecided, since the lowest states are too close to rank with confidence.", "In its magnetic order, a distortion strains the crystal by up to 0.3%, which is averaged out in the structure that is given."]}, "run_times": {"this_property": ["r²SCAN single point with electric field gradients, 2 runs (16 atoms, spin-polarised): 5.1 min (384 k-points) and 7.5 min (784 k-points) on 16 vCPUs (AMD EPYC).", "r²SCAN single point (16 atoms, 432 k-points, spin-polarised): 5.3 min on 16 vCPUs (AMD EPYC).", "Together these used 4.8 vCPU-hours."]}}